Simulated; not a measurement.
{"formula": "LiRaYS3", "space_group": "Cmcm", "property": "lattice thermal conductivity", "of": {"temperature_K": 600}, "method": {"name": "the phonons' Boltzmann equation with three-phonon, four-phonon and isotope scattering, and wave-like tunnelling between branches, on forces from r²SCAN", "program": "The DFT code, phono3py 4.13 and FourPhonon 1.3, with our own scripts for the force constants", "known_error": "In our test of r²SCAN near 300 K on 7 crystals with such strongly damped phonons, it was typically a factor of 1.4 from the measured value, and mostly too low."}, "notes": ["The crystal is taken as perfectly ordered, and any mixing of its elements on one kind of site, as in a solid solution, would usually lower the conductivity, and greatly if their masses differ widely.", "The conductivity is a mean over directions, for the perfect lattice as it is at 0 K, whether or not that survives to this temperature.", "The force constants were fitted to the forces in 118 randomly displaced supercells, with Born charges found by perturbation theory with r²SCAN.", "The strongest bonds set the cubic forces' share, which says little of a loosely held atom.", "The carriers' medians are weighted by the heat that each mode carries, and that of the free path needn't be the product of the other two. These medians follow whichever modes still carry the heat, so more scattering can raise them.", "Branches are counted from the lowest at each wavevector.", "The phonons' mesh has 750 wavevectors, and a listed mode's share of the heat is that of all its equivalent wavevectors together. The modes nearest Γ also stand for the longer waves that the mesh misses, so their shares, and those of the lowest frequencies, depend on the mesh. The four-phonon rates are sampled at random, so the lifetime and share of a mode that is scattered mostly that way can be far off.", "Tunnelling between branches is in the conductivity, and is left out of the shares of the heat and of the medians.", "An element's sites are numbered in the order in which the structure lists them.", "Ra is taken as one isotope, and the defects that radioactive decay leaves in a real crystal, which lower its conductivity, are left out.", "Wavevectors q are in the reciprocal axes of the conventional cell.", "The vibrations are calculated without spin–orbit coupling, which can shift them with such heavy atoms.", "The remaining notes are on the crystal's structure and ground state.", "Nearly all the compounds of Ra from which the hull is built are copies of like elements' compounds, so a missing competing phase is likelier than usual.", "The gap in r²SCAN is typically 20 to 30% too narrow, by our tests."], "caution": "Some of these results are doubtful; see the notes after them.", "structure": {"cell": {"a": 4.132, "b": 13.813, "c": 10.338}, "sites": [["Li", "4c", 0, 0.4688, 0.25], ["Ra", "4c", 0, 0.7431, 0.25], ["Y", "4a", 0, 0, 0], ["S", "4c", 0, 0.0608, 0.25], ["S", "8f", 0, 0.3724, 0.0583]], "relaxed_in": "r²SCAN", "starting_structure": "a guess, made by putting other elements into another crystal's structure, with its cell estimated from like compounds, by learned potentials and a fit to DFT's volumes"}, "values": {"conductivity_W_per_m_K": 1.4, "conductivity_by_axis_W_per_m_K": {"a": 1.8, "b": 0.94, "c": 1.4}, "isotopically_pure_conductivity_W_per_m_K": 1.4, "conductivity_in_100_nm_grains_W_per_m_K": 1.1, "conductivity_by_axis_within_one_100_nm_grain_W_per_m_K": {"a": 1.5, "b": 0.59, "c": 1.2}, "frequency_below_which_heat_is_carried_in_100_nm_grains_cm-1": {"50%": 75, "90%": 193}, "percent_of_heat_by_the_lowest_three_branches_in_100_nm_grains": 39, "lattice_thermal_diffusivity_mm2_per_s": 0.84, "isochoric_heat_capacity_MJ_per_m3_K": 1.64, "heat_carriers": {"median_free_path_nm": 6.7, "median_speed_km_per_s": 2.3, "median_lifetime_ps": 4.8, "percent_of_heat_capacity_that_carries_half_the_heat": 1.8}, "frequency_below_which_heat_is_carried_cm-1": {"50%": 52, "90%": 163}, "percent_of_heat_by_frequency_cm-1": {"0 to 25": 26, "25 to 50": 23, "50 to 75": 12, "75 to 100": 13, "100 to 125": 9, "125 to 150": 7, "150 to 175": 2, "175 to 200": 2, "200 to 225": 2, "225 to 250": 1, "over 250": 5}, "percent_of_heat_by_branch": {"1": 12, "2": 16, "3": 24, "4": 2, "5": 5, "6": 3, "7 to 36": 39}, "modes_that_carry_the_most_heat": [{"branch": 3, "at": "q = (0, 1/5, 0)", "equivalent_wavevectors": 2, "frequency_cm-1": 19, "speed_km_per_s": 4.0, "lifetime_ps": 90, "percent_of_heat": 6.6}, {"branch": 3, "at": "q = (1/15, 0, 0)", "equivalent_wavevectors": 2, "frequency_cm-1": 25, "speed_km_per_s": 4.5, "lifetime_ps": 39, "percent_of_heat": 4.2}, {"branch": 1, "at": "q = (1/15, 1/5, 0)", "equivalent_wavevectors": 4, "frequency_cm-1": 17, "speed_km_per_s": 2.4, "lifetime_ps": 20, "percent_of_heat": 2.3}, {"branch": 2, "at": "q = (1/15, 1/5, 0)", "equivalent_wavevectors": 4, "frequency_cm-1": 18, "speed_km_per_s": 2.4, "lifetime_ps": 20, "percent_of_heat": 2.3}, {"branch": 2, "at": "q = (0, 0, 1/5)", "equivalent_wavevectors": 2, "frequency_cm-1": 18, "speed_km_per_s": 2.6, "lifetime_ps": 38, "percent_of_heat": 1.8}, {"branch": 3, "at": "q = (1/15, 1/5, 0)", "equivalent_wavevectors": 4, "frequency_cm-1": 33, "speed_km_per_s": 4.3, "lifetime_ps": 10, "percent_of_heat": 1.7}, {"branch": 1, "at": "q = (1/15, 0, 0)", "equivalent_wavevectors": 2, "frequency_cm-1": 15, "speed_km_per_s": 2.6, "lifetime_ps": 44, "percent_of_heat": 1.6}, {"branch": 3, "at": "q = (1/15, 1/5, 1/5)", "equivalent_wavevectors": 8, "frequency_cm-1": 39, "speed_km_per_s": 3.0, "lifetime_ps": 7.5, "percent_of_heat": 1.2}], "heat_capacity_weighted_anharmonic_linewidth_percent_of_frequency": 4.3, "cubic_forces_at_classical_thermal_displacements_percent_of_harmonic": 26, "four_phonon_percent_of_heat_carrying_phonons_scattering": 17, "tunnelling_percent_of_conductivity": 12}, "ground_state": {"method": "r²SCAN", "program": "dft", "energy_above_hull_meV_per_atom": 0, "magnetic_order": "none"}, "notes_on_the_results": {"notes": ["The conductivity would be 21% higher without four-phonon scattering, and unchanged in the relaxation-time approximation.", "Our own correction for the longest sound waves, which phono3py's mesh samples poorly, gives 10% of the conductivity.", "The grains' walls are taken to scatter every phonon. The conductivity in grains includes 0.17 W/(m K) of tunnelling, which was calculated again with the walls' scattering added to the modes' widths. The values by axis within one grain include tunnelling.", "Tunnelling isn't calculated again for the mean values without four-phonon scattering and with one isotope of each element, but is held at 0.17 W/(m K).", "By the fitted force constants, the lowest optical mode at Γ is 52 cm⁻¹, moving the atoms mostly along a, with 98% of its kinetic energy on Ra; and the lowest mode of the waves that double the cell, at q = (0, 0, 1/2), is 32 cm⁻¹, moving the atoms mostly along b, with 67% of its kinetic energy on Ra, 17% on S (12% on S2) and 15% on Y. Under 40 cm⁻¹ the fit can be off by tens of cm⁻¹, and can hide a weak instability. A mode can be low because its atoms are heavy, so these shares needn't show which atom is held most loosely.", "At 600 K its phonons are strongly damped. Heat then also shifts their frequencies, which is left out, and can change the value by a third or more.", "A separate calculation of its harmonic spectrum, by frozen waves, found no imaginary mode at its own wavevectors."]}, "run_times": {"this_property": ["Drawing of randomly displaced supercells: 1 s on 4 vCPUs (Intel Xeon).", "r²SCAN single point, 98 runs: from 10 s (48 atoms, 6 k-points) to 87 s (60 atoms, 6 k-points) on 16 vCPUs, summing to 48 min.", "r²SCAN single point, 24 runs: from 28 s (36 atoms, 2×2×2 k-mesh) to 87 s (48 atoms, 4 k-points) on 4 vCPUs (Intel Xeon), summing to 21 min.", "r²SCAN DFPT permittivity and Born charges with their ground state (12 atoms, 81 k-points, 160-point k-mesh for the field's response in a reduced basis, 336-point k-mesh for the sum of the electric susceptibility): 8.0 min on 16 vCPUs (Intel Xeon).", "phono3py and FourPhonon, phonon Boltzmann transport with three-phonon scattering and randomly sampled four-phonon processes, after a fit of force constants to given forces (12 atoms, 750 three-phonon q-points): 4.1 min on 16 vCPUs (AMD EPYC).", "Together these used 17 vCPU-hours."]}}